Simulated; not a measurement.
{"formula": "TlScTe2", "space_group": "P6_3/mmc", "property": "refractive index and optical absorption", "method": {"name": "r²SCAN+rVV10 by independent particles, moved to HSE06's gap, without excitons, local fields, phonons or spin–orbit coupling", "program": "dft", "known_error": "In our tests on 54 crystals with direct gaps over 1.2 eV, it missed the refractive index measured below the gap by 3% on average, while Abbe numbers were about a quarter too high, and absorption near the edge was often only half the measured."}, "notes": ["If p, d or f levels of Tl and Te form a band edge, spin–orbit coupling mixes them, which can brighten a weak or forbidden transition, though not one that parity forbids, and can shrink the spread between polarisations.", "The onsets share the error of HSE06's gap. In our tests on 56 compounds of Tl, Pb or Bi, HSE06 without spin–orbit coupling missed the measured gap by 0.5 eV on average, and was usually too wide.", "The remaining notes are on the crystal's structure and ground state.", "The ground state's two gaps alone don't show whether spin–orbit coupling has inverted the bands.", "With spin–orbit coupling a gap in r²SCAN+rVV10 is usually too narrow, unless the bands are inverted, so it needn't be nearer the real one than the gap without."], "caution": "Some of these results are doubtful; see the notes after them.", "structure": {"cell": {"a": 4.204, "c": 16.247}, "sites": [["Tl", "2c", "1/3", "2/3", 0.25], ["Sc", "2a", 0, 0, 0], ["Te", "4f", "1/3", "2/3", 0.602]], "relaxed_in": "r²SCAN+rVV10", "starting_structure": "a guess, made by putting other elements into another crystal's structure, and relaxing or resizing it with learned potentials"}, "values": {"refractive_index_at_long_wavelengths": 3.19, "electronic_permittivity": 10.2, "refractive_index_at_589_nm": 4.1, "refractive_index_at_589_nm_by_polarisation": {"across c": 4.22, "along c": 3.86}, "birefringence_at_long_wavelengths": 0.11, "birefringence_at_589_nm": 0.361, "abbe_number": null, "onset_of_direct_absorption_at_1_per_μm_eV": 1.87, "onset_above_band_gap_eV": 1.35, "onset_of_direct_absorption_at_10_per_μm_eV": 2.2, "direct_absorption_at_589_nm_per_μm": 3.4, "efficiency_of_an_ideal_solar_cell_0.5_μm_thick_by_direct_absorption_percent": 4.2}, "ground_state": {"method": "r²SCAN+rVV10", "program": "dft", "energy_above_hull_meV_per_atom": 0, "magnetic_order": "none"}, "notes_on_the_results": {"notes": ["Every transition is moved up by 0.48 eV, which makes the least direct gap 1.29 eV, as in HSE06. The band gap in HSE06 is 0.52 eV, and without phonons nothing is absorbed between the two.", "The transition across r²SCAN+rVV10's least direct gap, at Γ, is forbidden or nearly so: its Kane energy 2|p|²/m is under 0.01 eV. The first transition at that point whose mean Kane energy is 1 eV or more lies 0.80 eV higher.", "Direct absorption that is under 1 per μm, but can still matter in a thick piece, begins at the least direct gap of 1.29 eV.", "Some polarisation reaches 1 per μm at 1.68 eV, and at 2.06 eV all of them do, a spread of 0.39 eV. By axis, it is first reached at 2.06 eV across c and 1.68 eV along c.", "Up to 8 eV, the mean ε₂, smoothed by 0.1 eV, has a peak of 18 at 4.1 eV.", "Light of 589 nm lies above the direct gap, so the index there is the real part of a complex one, which we haven't tested and which can change fast with the wavelength. The mean index rises by 0.4039 from 656 to 486 nm, for an Abbe number of 7.7, which doesn't count, since the crystal absorbs at or near those wavelengths.", "Sunlight (AM1.5G) offers 66.2 mA/cm² above the band gap of 0.52 eV, of which a film 500 nm thick on a mirror, with no reflection at its front, absorbs 19.8 by direct transitions. With only the radiative loss of a perfect absorber with that gap, a film's efficiency would be 4.2%. With so indirect a gap a real film also absorbs with a phonon's help, as silicon does, and could be far more efficient.", "Spin–orbit coupling, which is left out, narrows the least direct gap by 0.19 eV, and may move the onsets by as much. The absorption at 589 nm could then be much stronger. A solar cell's efficiency could be far from this one.", "The remaining notes are on the crystal's structure and ground state.", "In r²SCAN+rVV10, a gap as narrow as this crystal's is often half the real one, or less."]}, "run_times": {"this_property": ["HSE06 single point with band energies (8 atoms, 98 k-points, bands at 4 k-points): 30 s on 16 vCPUs (Intel Xeon).", "r²SCAN+rVV10 single point with independent-particle optics (8 atoms, 243 k-points, 110 bands, k·p interpolation between the k-points): 67 s on 4 vCPUs (Intel Xeon).", "r²SCAN+rVV10 single point with independent-particle optics (8 atoms, 243 k-points, 1 k-point for the optics, 24 empty bands): 14 s on 4 vCPUs (Intel Xeon).", "Together these used 13 vCPU-minutes."]}}